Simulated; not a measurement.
{"formula": "BaPtV2O8", "space_group": "C2/m", "property": "orbital make-up of the electronic states", "method": {"name": "r²SCAN, with Löwdin's projections of the states", "program": "our DFT code", "known_error": "In our tests on 61 crystals, our DFT code and VASP agreed within 0.05 eV on a centre and 1 point on a share nine times in ten, but another choice of orbitals often changes a share by 10 to 60% of itself, and typically moves a centre by 0.1 eV, or by 0.3 for an early metal's d and 0.7 for a metal's p."}, "notes": ["Our DFT code projects the states on free atoms' orbitals, made orthogonal by Löwdin's method, and our own script averages over energy, so counts and shares are approximate.", "A shell's centre is the mean energy of the middle 80% of its filled states, over all its element's atoms, and its marks are the means around their 10% and 90% points. Its count includes its share of the bonds, so a formally empty shell has one too.", "What a shell has below the lowest energy that is counted, as in the 2s bands of N, O and F, is left out, so its count can be short.", "Energies are from the valence-band top, and states are counted down to −12 eV, or −17 for Ba 5p. A shell may have gaps between its marks, so its centre is a mean and needn't be a level. Weight in a distant band can pull a mark far out, and the centre too.", "The shares of the highest filled and the lowest empty state are means over any states that are degenerate with them. Those within 0.3 eV can differ, since a flatter band nearby can outweigh that state.", "The rest of the states lies in shells that aren't named, such as most elements' outer s, or in no orbital, as between the atoms. Most metals' empty p shells aren't projected on, so their neighbours' counts and shares take in part of that weight.", "The empty d shell of Ba is projected on for the shares, and not for the counts.", "The d shell of Ba is wide enough to take in part of the neighbours' states, so its weight in the filled states can be too high.", "These states are calculated without spin–orbit coupling, which would split Ba 5p and Pt 5d.", "The remaining notes are on the crystal's structure and ground state.", "In our tests on thirteen oxides of pentavalent V, the gap in r²SCAN was from 13% narrower than the measured one to 30% wider, and more often wider."], "values": {"filled_shells": {"Ba 5p": {"electrons_per_atom": 5.9, "centre_eV": -10.95, "lower_mark_eV": -11.0, "upper_mark_eV": -10.3}, "Pt 5d": {"electrons_per_atom": 7.4, "centre_eV": -3.78, "lower_mark_eV": -6.5, "upper_mark_eV": -0.4}, "V 3d": {"electrons_per_atom": 3.0, "centre_eV": -3.66, "lower_mark_eV": -5.8, "upper_mark_eV": -1.8}, "O 2p": {"electrons_per_atom": 4.8, "centre_eV": -3.02, "lower_mark_eV": -5.8, "upper_mark_eV": -1.1}}, "shares_within_0.3_eV_of_the_valence_band_top_percent": {"O 2p": 57, "Pt 5d": 36, "V 3d": 5, "Ba 5d": 1, "the rest": 2}, "shares_within_0.3_eV_of_the_conduction_band_bottom_percent": {"V 3d": 38, "Pt 5d": 27, "O 2p": 26, "Ba 5d": 1, "the rest": 8}, "shares_of_the_highest_filled_state_percent": {"O 2p": 60, "Pt 5d": 36, "V 3d": 2, "the rest": 2}, "shares_of_the_lowest_empty_state_percent": {"V 3d": 43, "Pt 5d": 26, "O 2p": 23, "Ba 5d": 1, "the rest": 8}}, "structure": {"cell": {"a": 8.523, "b": 5.591, "c": 7.656, "beta": 94.34}, "sites": [["Ba", "2a", 0, 0, 0], ["Pt", "2c", 0, 0, 0.5], ["V", "4i", 0.3744, 0, 0.702], ["O", "4i", 0.2293, 0, 0.5388], ["O", "4i", 0.3129, 0, 0.902], ["O", "8j", 0.009, 0.2422, 0.3107]], "relaxed_in": "r²SCAN", "starting_structure": "a calculated one, made by putting other elements into a structure from the Materials Project or the Crystallography Open Database and relaxing it with the learned potential PET-OMat"}, "ground_state": {"method": "r²SCAN", "program": "our DFT code", "energy_above_hull_meV_per_atom": 0, "magnetic_order": "none"}, "notes_on_the_results": {"notes": ["The highest energy at which Ba 5p holds most of the states is −10.79 eV, and the next band begins 3.95 eV above that."]}, "run_times": {"this_property": ["Our DFT code, r²SCAN single point with density of states, 2 runs (12 atoms, 144 k-points, 1,152-point k-mesh for the density of states): 25 to 26 s each on 16 vCPUs (AMD EPYC).", "Of these, the runs added for the analysis of the shells (methods run: r²SCAN) used 6.9 vCPU-minutes.", "Of these, the runs added for the analysis of the band edges (methods run: r²SCAN) used 6.7 vCPU-minutes.", "A calculation may also rest on runs that weren't added for it."]}}